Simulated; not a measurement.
{"formula": "Fe13Ge3", "space_group": "Pm-3m", "property": "Bader charges", "method": {"name": "r²SCAN, with Bader's analysis of the density", "program": "our DFT code", "known_error": "In our tests on over 100 crystals, our DFT code's and VASP's mean charges of an element differed by 0.01 e in the median, and by about 0.3 e at most, in perchlorates, where our DFT code's match a calculation with all the electrons."}, "notes": ["Sites are numbered by element in the order of the structure's list, and are given only where an element's atoms differ by 0.05 e or more.", "A Bader charge is not an oxidation state: in a salt it's usually smaller, and in an alloy it also counts how the atoms share the space.", "Our own script averages the atoms' charges, and gives any maximum of the density on a bond between two like atoms of a non-metal or metalloid to those atoms.", "Electrons between the atoms, as in an electride, count as an atom's unless the density has a maximum there.", "The remaining notes are on the crystal's structure and ground state.", "r²SCAN puts the magnetic metals Cr, Fe and Co too low in energy beside many of their compounds, so one that has been made can seem unstable, most of all where that element is among its competing phases.", "r²SCAN can give a metal moments that are too large, or that the real one lacks, and can choose the wrong order."], "structure": {"cell": {"a": 5.775}, "sites": [["Fe", "1a", 0, 0, 0], ["Fe", "1b", 0.5, 0.5, 0.5], ["Fe", "3c", 0, 0.5, 0.5], ["Fe", "8g", 0.2543, 0.2543, 0.2543], ["Ge", "3d", 0.5, 0, 0]], "relaxed_in": "r²SCAN", "starting_structure": "a calculated one from the Materials Project"}, "values": {"mean_charges_e": {"Fe": 0.09, "Ge": -0.4}, "charges_of_unlike_sites_e": {"Fe1": 0.16, "Fe2": 0.08, "Fe3": 0.08, "Fe4": 0.09}, "mean_basin_volumes_Å3": {"Fe": 11.4, "Ge": 14.8}}, "ground_state": {"method": "r²SCAN", "program": "our DFT code", "energy_above_hull_meV_per_atom": 31, "magnetic_order": "ferromagnetic"}, "run_times": {"this_property": ["Our DFT code, r²SCAN single point with Bader charges (16 atoms, 500 k-points, spin-polarised): 58 s on 16 vCPUs (AMD EPYC)."]}}